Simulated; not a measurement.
{"formula": "KMnSnCl5", "space_group": "C2/c", "property": "magnetocrystalline anisotropy and orbital moments", "method": {"name": "r²SCAN with spin–orbit coupling, in the projected form, by second variation", "program": "dft", "known_error": "On insulators with first-row d³ or high-spin d⁵ ions in our tests, it missed the measured anisotropy by up to 0.35 meV per magnetic atom. On eight of those in the DFT code, second variation missed by up to 0.13 meV, which was half of that crystal's measured value, and gave the wrong sign for one with a tiny anisotropy. r²SCAN has no unique form for spins that can tilt. On 60 random magnets with small cells, in the DFT code but with older PAW data and coarser k-meshes, the spin–orbit part in its multicollinear form, which we trust less, differed from the projected form's by a median of 21%, and had the other sign for 6. In the projected form, second variation came within 10% of self-consistent runs for 56 of the 58 of those that had both."}, "notes": ["These values belong to the calculated collinear order, which may well not be the real one, and another order would have others.", "The anisotropy is for 0 K, and includes the dipolar energy. We haven't tested the orbital moments against measurements.", "An element's sites are numbered as they come in the structure.", "The remaining notes are on the crystal's structure and ground state.", "In our tests on five chlorides and bromides, the gap in r²SCAN with a U was up to 1.5 eV too narrow.", "r²SCAN+U+rVV10 can choose the wrong magnetic order, or give one to a crystal that really has none."], "caution": "Some of these results are doubtful; see the notes after them.", "values": {"anisotropy_constant_MJ_per_m3": 0.011, "anisotropy_energy_meV_per_magnetic_atom": 0.016, "easy_axis": "[1 0 0.14]", "hard_axis": "[0.27 0 1]", "direction_is_clear_of_the_known_error": false, "orbital_moments_μB": {"spins along [1 0 0.14]": {"Mn": 0.005}, "spins along b": {"Mn": 0.005}}}, "structure": {"cell": {"a": 8.874, "b": 12.182, "c": 9.656, "beta": 112.6}, "sites": [["K", "4e", 0, 0.3548, 0.25], ["Mn", "4e", 0, 0.6828, 0.25], ["Sn", "4a", 0, 0, 0], ["Cl", "4e", 0, 0.1042, 0.25], ["Cl", "8f", 0.1335, 0.2073, 0.6305], ["Cl", "8f", 0.1695, 0.4338, 0.947]], "relaxed_in": "r²SCAN+U+rVV10 (U = 1.7 eV on Mn)", "starting_structure": "a calculated one from the Alexandria database"}, "ground_state": {"method": "r²SCAN+U+rVV10", "program": "dft", "energy_above_hull_meV_per_atom": 83, "magnetic_order": "antiferromagnetic"}, "notes_on_the_results": {"notes": ["In the calculated order, spins are opposed in all of the Mn–Mn pairs at 5.40 Å and in all at 6.57 Å. The real crystal's pattern can be another.", "Spin–orbit coupling is added to the collinear state by second variation. In r²SCAN the spin moments within atomic spheres are Mn ±4.28, Cl2 ±0.04, Cl3 ±0.04 μB. This calculation leaves out the U, so its moments and gap differ from the ground state's. Without spin–orbit coupling, and on a rough k-mesh, the gap is about 3.1 eV.", "The easiest direction comes out as [1 0 0.14]. Spins along b cost 0.0158 meV per magnetic atom more, and along [0.27 0 1], the hardest, 0.0496. The barrier between the first two is K = 0.0105 MJ/m³, to within about 0.0030 from the k-points and their smearing. K is less than semilocal functionals usually miss by in an insulator, so which direction is easier isn't settled.", "In meV per magnetic atom, the energy along b less that along [1 0 0.14] is made of +0.0203 from spin–orbit coupling in second variation and −0.0045 from the dipolar fields between the atoms (without a sample's shape). Half the change in each element's spin–orbit energy is K +0.0002, Mn +0.0084, Sn +0.0030, Cl +0.0086. That splits what two elements cause together equally between them, and would add up to the first part if second order were exact.", "Orbital moments are means over a site's atoms, projected on orthogonalised (Löwdin) atomic orbitals, in second variation, and positive where parallel to the atom's spin.", "The dipolar part is summed over the spin density of the run without spin–orbit coupling. It leaves out each atom's field on itself, taking an atom to be all the points that lie nearest to it. With touching spheres as the atoms, it would be −0.0023 meV per magnetic atom, in place of −0.0045.", "In its projected form, r²SCAN sees the spin density only along the direction that is being tested, so a tilt of the spins away from that direction has no exchange field.", "The finest k-mesh has 216 points, with a smearing of 0.05 eV. The directions are compared by their free energies at that smearing. The PAW data and the cutoff, of 528 eV, are the defaults of the DFT code."]}, "run_times": {"this_property": ["r²SCAN single point (16 atoms, 3×3×3 k-mesh, spin-polarised): 33 s on 4 vCPUs (Intel Xeon).", "NumPy and SciPy, dipolar sum over the spin density: 23 s on 4 vCPUs (Intel Xeon).", "r²SCAN single point with force-theorem magnetic anisotropy, continued from the converged state (16 atoms, 3×3×3 k-mesh, 6×6×6 k-mesh for the non-self-consistent bands, spin-polarised): 4.7 min on 4 vCPUs (Intel Xeon).", "Together these used 22 vCPU-minutes."]}}